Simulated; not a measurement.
{"material": "amorphous Tm₀.₇La₀.₃O₁.₅ on GaN", "family": "amorphous insulators on GaN and silicon carbide", "design": {"channel": "GaN", "host": "Tm", "guest": "La", "share": 0.3, "nitrogen": 0}, "what": "one periodic stack of amorphous Tm₀.₇La₀.₃O₁.₅ and GaN(0001), with two interfaces", "formula": "Ga120La12Tm28H18N120O69", "method": "Quenched from the melt with the learned potential PET-MAD, and partly relaxed in r²SCAN (our DFT code) with the channel's inner planes held. The barriers use this stack's line-up, HSE06 edges for the channel, and dielectric-dependent PBE0 edges for the vibrating glass. The channel is two mirrored halves, whose backs are capped with hydrogen and face each other across a gap.", "check_against_measurements": {"summary": "Barriers for holes were compared with 18 photoemission values from three groups, mostly of simple oxides on GaN. A change of insulator within one group's values was 0.63 eV off, against 1.03 eV for predicting no change, but among the metal oxides alone it was hardly better than predicting no change. Barriers for electrons failed the same check (1.6 eV off, no better than no change), and oxynitrides, the interface's own dipole and the other properties are unchecked.", "properties": {"barrier for holes": {"bar": "missed, with an error in a change of 0.63 eV, where 0.5 was allowed and predicting no change gives 1.03", "least_change_taken_as_resolved": "0.65 eV"}}, "failed": {"barrier for electrons": "an error in a change of 1.63 eV, against a bar of 0.50 and 1.60 for predicting no change"}}, "known_limit": "Against 12 measured cases on GaN and SiC, ten of this method's conduction edges were within about 0.8 eV, as often high as low. MgO's was about 3 eV too low, and that of an oxide of Al and Ti 1.5 eV too high. So a change in the barrier for electrons between insulators was no better than predicting none. Where our DFT code holds a lanthanide's 4f shell in the core, it uses pslibrary's PAW files with an added f projector. That projector was set by agreement with VASP, so a repeat in VASP isn't wholly independent.", "caveats": ["The learned potential treated Tm as Lu. DFT has Tm with its 4f shell in the core, so the edges leave out any 4f levels.", "By our own rule, a cell is partly crystallised if its cations' strongest Bragg peak is over half a perfect crystal's. Glassy ones have 0.15 to 0.4 of it, and some lie between.", "The hybrid's gaps of these glasses can miss those of real films by about 2 eV either way. Silica's is 9.9 eV against a measured 8.9 (Afanas'ev and Stesmans, 2000), and MgO's barriers on GaN are 2.3 eV for holes and 0.1 for electrons, against a measured 1.2 and 2.8 (Supardan and colleagues, 2019)."], "quench_ps": 13.8, "partly_crystallised": false, "strongest_bragg_peak_of_the_cations": 0.333, "barriers_ev": {"electrons": 1.627, "holes": 0.669}, "r2scan_gap_at_one_k_point_ev": 2.347, "largest_force_left_ev_angstrom": 0.893, "structure_from_learned_potential": {"lattice_angstrom": [[9.567, 5.524, 0.0], [-9.567, 5.524, 0.0], [0.0, 0.0, 45.496]], "sites_fractional": [["Ga", 0.0113, 0.4947, 0.6159], ["Ga", 0.1536, 0.8191, 0.6157], ["Ga", 0.0035, 0.0018, 0.6165], ["Ga", 0.1679, 0.3268, 0.6157], ["Ga", 0.3375, 0.6724, 0.6158], ["Ga", 0.335, 0.1551, 0.6177], ["Ga", 0.497, 0.4929, 0.6159], ["Ga", 0.6706, 0.8326, 0.6152], ["Ga", 0.4994, 0.9964, 0.6178], ["Ga", 0.6682, 0.3377, 0.62], ["Ga", 0.8353, 0.6665, 0.609], ["Ga", 0.832, 0.1634, 0.6165], ["N", 0.1688, 0.6626, 0.6012], ["N", 0.3285, 0.9855, 0.6029], ["N", 0.1723, 0.1636, 0.6024], ["N", 0.3323, 0.5, 0.603], ["N", 0.5053, 0.835, 0.6021], ["N", 0.5006, 0.3272, 0.6033], ["N", 0.6652, 0.6613, 0.6021], ["N", 0.8362, 0.9999, 0.6022], ["N", 0.6649, 0.1686, 0.6043], ["N", 0.8391, 0.4989, 0.6042], ["N", 0.9978, 0.8349, 0.6007], ["N", 0.0008, 0.3255, 0.6017], ["Ga", 0.1673, 0.6664, 0.5589], ["Ga", 0.3332, 0.9983, 0.5599], ["Ga", 0.1679, 0.1665, 0.5596], ["Ga", 0.3326, 0.5001, 0.5597], ["Ga", 0.5003, 0.8341, 0.5593], ["Ga", 0.5, 0.3317, 0.5601], ["Ga", 0.6648, 0.6661, 0.5585], ["Ga", 0.8342, 0.0006, 0.5594], ["Ga", 0.666, 0.1668, 0.5605], ["Ga", 0.8336, 0.4973, 0.5592], ["Ga", 0.0016, 0.8356, 0.558], ["Ga", 0.0001, 0.3318, 0.5592], ["N", 0.0, 0.5, 0.5455], ["N", 0.1667, 0.8333, 0.5455], ["N", 0.0, 0.0, 0.5455], ["N", 0.1667, 0.3333, 0.5455], ["N", 0.3333, 0.6667, 0.5455], ["N", 0.3333, 0.1667, 0.5455], ["N", 0.5, 0.5, 0.5455], ["N", 0.6667, 0.8333, 0.5455], ["N", 0.5, 0.0, 0.5455], ["N", 0.6667, 0.3333, 0.5455], ["N", 0.8333, 0.6667, 0.5455], ["N", 0.8333, 0.1667, 0.5455], ["Ga", 0.0, 0.5, 0.5025], ["Ga", 0.1667, 0.8333, 0.5025], ["Ga", 0.0, 0.0, 0.5025], ["Ga", 0.1667, 0.3333, 0.5025], ["Ga", 0.3333, 0.6667, 0.5025], ["Ga", 0.3333, 0.1667, 0.5025], ["Ga", 0.5, 0.5, 0.5025], ["Ga", 0.6667, 0.8333, 0.5025], ["Ga", 0.5, 0.0, 0.5025], ["Ga", 0.6667, 0.3333, 0.5025], ["Ga", 0.8333, 0.6667, 0.5025], ["Ga", 0.8333, 0.1667, 0.5025], ["N", 0.1667, 0.6667, 0.4885], ["N", 0.3333, 1.0, 0.4885], ["N", 0.1667, 0.1667, 0.4885], ["N", 0.3333, 0.5, 0.4885], ["N", 0.5, 0.8333, 0.4885], ["N", 0.5, 0.3333, 0.4885], ["N", 0.6667, 0.6667, 0.4885], ["N", 0.8333, 1.0, 0.4885], ["N", 0.6667, 0.1667, 0.4885], ["N", 0.8333, 0.5, 0.4885], ["N", 0.0, 0.8333, 0.4885], ["N", 1.0, 0.3333, 0.4885], ["Ga", 0.1667, 0.6667, 0.4454], ["Ga", 0.3333, 1.0, 0.4454], ["Ga", 0.1667, 0.1667, 0.4454], ["Ga", 0.3333, 0.5, 0.4454], ["Ga", 0.5, 0.8333, 0.4454], ["Ga", 0.5, 0.3333, 0.4454], ["Ga", 0.6667, 0.6667, 0.4454], ["Ga", 0.8333, 1.0, 0.4454], ["Ga", 0.6667, 0.1667, 0.4454], ["Ga", 0.8333, 0.5, 0.4454], ["Ga", 0.0, 0.8333, 0.4454], ["Ga", 1.0, 0.3333, 0.4454], ["N", 0.0, 0.5, 0.4314], ["N", 0.1667, 0.8333, 0.4314], ["N", 0.0, 0.0, 0.4314], ["N", 0.1667, 0.3333, 0.4314], ["N", 0.3333, 0.6667, 0.4314], ["N", 0.3333, 0.1667, 0.4314], ["N", 0.5, 0.5, 0.4314], ["N", 0.6667, 0.8333, 0.4314], ["N", 0.5, 0.0, 0.4314], ["N", 0.6667, 0.3333, 0.4314], ["N", 0.8333, 0.6667, 0.4314], ["N", 0.8333, 0.1667, 0.4314], ["Ga", 0.0, 0.5, 0.3884], ["Ga", 0.1667, 0.8333, 0.3884], ["Ga", 0.0, 0.0, 0.3884], ["Ga", 0.1667, 0.3333, 0.3884], ["Ga", 0.3333, 0.6667, 0.3884], ["Ga", 0.3333, 0.1667, 0.3884], ["Ga", 0.5, 0.5, 0.3884], ["Ga", 0.6667, 0.8333, 0.3884], ["Ga", 0.5, 0.0, 0.3884], ["Ga", 0.6667, 0.3333, 0.3884], ["Ga", 0.8333, 0.6667, 0.3884], ["Ga", 0.8333, 0.1667, 0.3884], ["N", 0.1667, 0.6667, 0.3743], ["N", 0.3333, 1.0, 0.3743], ["N", 0.1667, 0.1667, 0.3743], ["N", 0.3333, 0.5, 0.3743], ["N", 0.5, 0.8333, 0.3743], ["N", 0.5, 0.3333, 0.3743], ["N", 0.6667, 0.6667, 0.3743], ["N", 0.8333, 1.0, 0.3743], ["N", 0.6667, 0.1667, 0.3743], ["N", 0.8333, 0.5, 0.3743], ["N", 0.0, 0.8333, 0.3743], ["N", 1.0, 0.3333, 0.3743], ["H", 0.3333, 1.0, 0.3519], ["H", 0.1667, 0.1667, 0.3519], ["H", 0.3333, 0.5, 0.3519], ["H", 0.5, 0.8333, 0.3519], ["H", 0.6667, 0.6667, 0.3519], ["H", 0.6667, 0.1667, 0.3519], ["H", 0.8333, 0.5, 0.3519], ["H", 0.0, 0.8333, 0.3519], ["H", 1.0, 0.3333, 0.3519], ["Ga", 0.0001, 0.4974, 0.9979], ["Ga", 0.1514, 0.821, 0.9991], ["Ga", 0.0002, 0.9979, 0.002], ["Ga", 0.163, 0.3261, 0.9967], ["Ga", 0.3322, 0.6689, 0.9965], ["Ga", 0.3288, 0.1632, 0.0003], ["Ga", 0.4996, 0.4997, 0.0079], ["Ga", 0.6656, 0.8428, 0.0014], ["Ga", 0.4848, 0.994, 0.9986], ["Ga", 0.6699, 0.3347, 0.9983], ["Ga", 0.8287, 0.6671, 0.9995], ["Ga", 0.8283, 0.1622, 0.0106], ["N", 0.166, 0.6601, 0.0135], ["N", 0.321, 0.9931, 0.014], ["N", 0.166, 0.168, 0.0147], ["N", 0.3287, 0.4975, 0.0116], ["N", 0.494, 0.8331, 0.0138], ["N", 0.5016, 0.3321, 0.014], ["N", 0.6626, 0.6716, 0.0147], ["N", 0.8346, 0.999, 0.017], ["N", 0.6581, 0.1615, 0.0135], ["N", 0.8339, 0.5006, 0.0133], ["N", 0.9923, 0.8289, 0.0154], ["N", 1.0, 0.3298, 0.014], ["Ga", 0.167, 0.6663, 0.0563], ["Ga", 0.3309, 0.9982, 0.0567], ["Ga", 0.1668, 0.1673, 0.0571], ["Ga", 0.3305, 0.5003, 0.0569], ["Ga", 0.4983, 0.833, 0.0567], ["Ga", 0.5002, 0.3313, 0.0577], ["Ga", 0.6686, 0.6691, 0.0581], ["Ga", 0.834, 0.9978, 0.0593], ["Ga", 0.6624, 0.1658, 0.0578], ["Ga", 0.8342, 0.5006, 0.0563], ["Ga", 0.9998, 0.8325, 0.0575], ["Ga", 0.0031, 0.3361, 0.0577], ["N", 0.0, 0.5, 0.0712], ["N", 0.1667, 0.8333, 0.0712], ["N", 0.0, 0.0, 0.0712], ["N", 0.1667, 0.3333, 0.0712], ["N", 0.3333, 0.6667, 0.0712], ["N", 0.3333, 0.1667, 0.0712], ["N", 0.5, 0.5, 0.0712], ["N", 0.6667, 0.8333, 0.0712], ["N", 0.5, 0.0, 0.0712], ["N", 0.6667, 0.3333, 0.0712], ["N", 0.8333, 0.6667, 0.0712], ["N", 0.8333, 0.1667, 0.0712], ["Ga", 0.0, 0.5, 0.1142], ["Ga", 0.1667, 0.8333, 0.1142], ["Ga", 0.0, 0.0, 0.1142], ["Ga", 0.1667, 0.3333, 0.1142], ["Ga", 0.3333, 0.6667, 0.1142], ["Ga", 0.3333, 0.1667, 0.1142], ["Ga", 0.5, 0.5, 0.1142], ["Ga", 0.6667, 0.8333, 0.1142], ["Ga", 0.5, 0.0, 0.1142], ["Ga", 0.6667, 0.3333, 0.1142], ["Ga", 0.8333, 0.6667, 0.1142], ["Ga", 0.8333, 0.1667, 0.1142], ["N", 0.1667, 0.6667, 0.1282], ["N", 0.3333, 1.0, 0.1282], ["N", 0.1667, 0.1667, 0.1282], ["N", 0.3333, 0.5, 0.1282], ["N", 0.5, 0.8333, 0.1282], ["N", 0.5, 0.3333, 0.1282], ["N", 0.6667, 0.6667, 0.1282], ["N", 0.8333, 1.0, 0.1282], ["N", 0.6667, 0.1667, 0.1282], ["N", 0.8333, 0.5, 0.1282], ["N", 0.0, 0.8333, 0.1282], ["N", 1.0, 0.3333, 0.1282], ["Ga", 0.1667, 0.6667, 0.1713], ["Ga", 0.3333, 1.0, 0.1713], ["Ga", 0.1667, 0.1667, 0.1713], ["Ga", 0.3333, 0.5, 0.1713], ["Ga", 0.5, 0.8333, 0.1713], ["Ga", 0.5, 0.3333, 0.1713], ["Ga", 0.6667, 0.6667, 0.1713], ["Ga", 0.8333, 1.0, 0.1713], ["Ga", 0.6667, 0.1667, 0.1713], ["Ga", 0.8333, 0.5, 0.1713], ["Ga", 0.0, 0.8333, 0.1713], ["Ga", 1.0, 0.3333, 0.1713], ["N", 0.0, 0.5, 0.1853], ["N", 0.1667, 0.8333, 0.1853], ["N", 0.0, 0.0, 0.1853], ["N", 0.1667, 0.3333, 0.1853], ["N", 0.3333, 0.6667, 0.1853], ["N", 0.3333, 0.1667, 0.1853], ["N", 0.5, 0.5, 0.1853], ["N", 0.6667, 0.8333, 0.1853], ["N", 0.5, 0.0, 0.1853], ["N", 0.6667, 0.3333, 0.1853], ["N", 0.8333, 0.6667, 0.1853], ["N", 0.8333, 0.1667, 0.1853], ["Ga", 0.0, 0.5, 0.2283], ["Ga", 0.1667, 0.8333, 0.2283], ["Ga", 0.0, 0.0, 0.2283], ["Ga", 0.1667, 0.3333, 0.2283], ["Ga", 0.3333, 0.6667, 0.2283], ["Ga", 0.3333, 0.1667, 0.2283], ["Ga", 0.5, 0.5, 0.2283], ["Ga", 0.6667, 0.8333, 0.2283], ["Ga", 0.5, 0.0, 0.2283], ["Ga", 0.6667, 0.3333, 0.2283], ["Ga", 0.8333, 0.6667, 0.2283], ["Ga", 0.8333, 0.1667, 0.2283], ["N", 0.1667, 0.6667, 0.2424], ["N", 0.3333, 1.0, 0.2424], ["N", 0.1667, 0.1667, 0.2424], ["N", 0.3333, 0.5, 0.2424], ["N", 0.5, 0.8333, 0.2424], ["N", 0.5, 0.3333, 0.2424], ["N", 0.6667, 0.6667, 0.2424], ["N", 0.8333, 1.0, 0.2424], ["N", 0.6667, 0.1667, 0.2424], ["N", 0.8333, 0.5, 0.2424], ["N", 0.0, 0.8333, 0.2424], ["N", 1.0, 0.3333, 0.2424], ["H", 0.3333, 1.0, 0.2648], ["H", 0.1667, 0.1667, 0.2648], ["H", 0.3333, 0.5, 0.2648], ["H", 0.5, 0.8333, 0.2648], ["H", 0.6667, 0.6667, 0.2648], ["H", 0.6667, 0.1667, 0.2648], ["H", 0.8333, 0.5, 0.2648], ["H", 0.0, 0.8333, 0.2648], ["H", 1.0, 0.3333, 0.2648], ["Tm", 0.2096, 0.3165, 0.7422], ["O", 0.2857, 0.5296, 0.8826], ["O", 0.6609, 0.4302, 0.823], ["Tm", 0.921, 0.5612, 0.6771], ["O", 0.1997, 0.1498, 0.7656], ["O", 0.6917, 0.3708, 0.6615], ["O", 0.3289, 0.1098, 0.6564], ["O", 0.0883, 0.7568, 0.9621], ["O", 0.0325, 0.476, 0.6555], ["O", 0.2094, 0.904, 0.8385], ["Tm", 0.087, 0.5062, 0.8677], ["Tm", 0.1993, 0.1481, 0.6828], ["O", 0.0504, 0.6608, 0.7141], ["O", 0.0385, 0.1745, 0.7125], ["Tm", 0.8994, 0.3099, 0.8038], ["O", 0.0556, 0.3143, 0.8352], ["La", 0.9008, 0.7238, 0.7419], ["La", 0.258, 0.8668, 0.6854], ["O", 0.0161, 0.001, 0.6569], ["O", 0.6794, 0.4972, 0.7367], ["O", 0.1996, 0.4788, 0.7144], ["O", 0.5062, 0.6371, 0.7051], ["La", 0.4621, 0.7709, 0.8644], ["O", 0.3988, 0.8646, 0.9], ["Tm", 0.8488, 0.8799, 0.6839], ["Tm", 0.665, 0.1762, 0.682], ["O", 0.4922, 0.1549, 0.8662], ["O", 0.8886, 0.4671, 0.7729], ["O", 0.3949, 0.9954, 0.7805], ["Tm", 0.1571, 0.1302, 0.9325], ["O", 0.8639, 0.3598, 0.7088], ["O", 0.8622, 0.7323, 0.8397], ["Tm", 0.522, 0.1951, 0.8175], ["O", 0.9804, 0.4471, 0.9592], ["O", 0.7243, 0.1872, 0.832], ["Tm", 0.0641, 0.5144, 0.7439], ["O", 0.8915, 0.0075, 0.7939], ["O", 0.0629, 0.028, 0.8562], ["Tm", 0.8817, 0.0823, 0.7487], ["O", 0.926, 0.3369, 0.8936], ["La", 0.8137, 0.8409, 0.931], ["O", 0.5359, 0.2782, 0.7735], ["Tm", 0.246, 0.7963, 0.8015], ["O", 0.3371, 0.2188, 0.8243], ["Tm", 0.5539, 0.9906, 0.7509], ["Tm", 0.5676, 0.4798, 0.7844], ["La", 0.2741, 0.4673, 0.814], ["O", 0.3335, 0.1779, 0.9605], ["O", 0.4042, 0.827, 0.7203], ["Tm", 0.0357, 0.8189, 0.8706], ["O", 0.6773, 0.3269, 0.9584], ["O", 0.1855, 0.9708, 0.9063], ["La", 0.4989, 0.1912, 0.9272], ["O", 0.6741, 0.1043, 0.9126], ["O", 0.6841, 0.4046, 0.8966], ["Tm", 0.88, 0.6006, 0.8087], ["O", 0.4808, 0.4822, 0.6555], ["O", 0.204, 0.9978, 0.7133], ["O", 0.5097, 0.9921, 0.6593], ["O", 0.3532, 0.6978, 0.6568], ["O", 0.8041, 0.6684, 0.687], ["Tm", 0.5339, 0.8829, 0.9342], ["La", 0.6612, 0.5668, 0.8649], ["Tm", 0.2231, 0.8162, 0.9263], ["O", 0.6963, 0.8878, 0.849], ["Tm", 0.715, 0.3272, 0.7459], ["O", 0.2661, 0.6585, 0.8332], ["O", 0.0437, 0.3196, 0.7674], ["O", 0.6996, 0.014, 0.7116], ["O", 0.9529, 0.4933, 0.8335], ["O", 0.8481, 0.7072, 0.8981], ["La", 0.1062, 0.011, 0.805], ["O", 0.5209, 0.5963, 0.8244], ["La", 0.902, 0.0957, 0.8599], ["O", 0.5676, 0.8236, 0.7729], ["La", 0.8678, 0.5417, 0.931], ["O", 0.7796, 0.6538, 0.9608], ["O", 0.3325, 0.2766, 0.9032], ["Tm", 0.4126, 0.6624, 0.7458], ["O", 0.1573, 0.3137, 0.9556], ["Tm", 0.5437, 0.8415, 0.6843], ["O", 0.0757, 0.7504, 0.6526], ["O", 0.081, 0.6668, 0.8952], ["La", 0.8958, 0.2253, 0.9379], ["Tm", 0.9973, 0.3015, 0.6829], ["O", 0.3561, 0.6848, 0.9558], ["O", 0.7534, 0.6727, 0.7831], ["Tm", 0.5876, 0.4918, 0.6948], ["Tm", 0.3612, 0.1352, 0.7444], ["O", 0.2362, 0.6302, 0.7722], ["O", 0.8271, 0.1652, 0.6571], ["O", 0.6847, 0.8306, 0.6551], ["O", 0.1727, 0.3149, 0.6573], ["Tm", 0.7055, 0.8146, 0.8059], ["O", 0.9972, 0.9961, 0.9624], ["O", 0.5638, 0.7184, 0.9091], ["O", 0.7465, 0.1638, 0.7672], ["O", 0.5446, 0.1525, 0.721], ["Tm", 0.2903, 0.1302, 0.8671], ["Tm", 0.7115, 0.2472, 0.8755], ["O", 0.4429, 0.983, 0.9586], ["O", 0.0564, 0.7752, 0.7851], ["O", 0.696, 0.9156, 0.9639], ["O", 0.3837, 0.4759, 0.7679], ["Tm", 0.3261, 0.515, 0.6758], ["La", 0.356, 0.5, 0.9248], ["O", 0.9571, 0.0867, 0.9098], ["O", 0.8621, 0.8943, 0.7301], ["O", 0.3644, 0.3088, 0.712]]}, "structure_after_r2scan": {"lattice_angstrom": [[9.567, 5.524, 0.0], [-9.567, 5.524, 0.0], [0.0, 0.0, 45.496]], "sites_fractional": [["Ga", 0.0116, 0.4967, 0.6167], ["Ga", 0.1539, 0.8204, 0.6162], ["Ga", 0.0037, 0.0028, 0.6174], ["Ga", 0.1675, 0.3277, 0.6159], ["Ga", 0.3378, 0.6737, 0.6156], ["Ga", 0.3366, 0.1573, 0.6172], ["Ga", 0.4966, 0.4941, 0.6158], ["Ga", 0.6731, 0.8343, 0.6161], ["Ga", 0.499, 0.9975, 0.6181], ["Ga", 0.6689, 0.3406, 0.6193], ["Ga", 0.8368, 0.6691, 0.6102], ["Ga", 0.832, 0.1648, 0.6168], ["N", 0.1688, 0.664, 0.6012], ["N", 0.3284, 0.9861, 0.6028], ["N", 0.1724, 0.1647, 0.6024], ["N", 0.3319, 0.501, 0.6027], ["N", 0.5075, 0.8367, 0.6023], ["N", 0.5014, 0.3296, 0.6027], ["N", 0.666, 0.6626, 0.6022], ["N", 0.8373, 0.0017, 0.6023], ["N", 0.6649, 0.1701, 0.6042], ["N", 0.8404, 0.5015, 0.6038], ["N", 0.9988, 0.8369, 0.6009], ["N", 0.0006, 0.3273, 0.6019], ["Ga", 0.1672, 0.6665, 0.5592], ["Ga", 0.333, 0.998, 0.5602], ["Ga", 0.1677, 0.1665, 0.5599], ["Ga", 0.3324, 0.5001, 0.5598], ["Ga", 0.5009, 0.8345, 0.5597], ["Ga", 0.5001, 0.3321, 0.5601], ["Ga", 0.6652, 0.6663, 0.559], ["Ga", 0.8345, 0.0009, 0.5598], ["Ga", 0.6659, 0.167, 0.5607], ["Ga", 0.834, 0.4982, 0.5596], ["Ga", 0.0015, 0.8358, 0.5585], ["Ga", 0.0001, 0.3321, 0.5596], ["N", 0.0, 0.5, 0.5455], ["N", 0.1667, 0.8333, 0.5455], ["N", 0.0, 0.0, 0.5455], ["N", 0.1667, 0.3333, 0.5455], ["N", 0.3333, 0.6667, 0.5455], ["N", 0.3333, 0.1667, 0.5455], ["N", 0.5, 0.5, 0.5455], ["N", 0.6667, 0.8333, 0.5455], ["N", 0.5, 0.0, 0.5455], ["N", 0.6667, 0.3333, 0.5455], ["N", 0.8333, 0.6667, 0.5455], ["N", 0.8333, 0.1667, 0.5455], ["Ga", 0.0, 0.5, 0.5025], ["Ga", 0.1667, 0.8333, 0.5025], ["Ga", 0.0, 0.0, 0.5025], ["Ga", 0.1667, 0.3333, 0.5025], ["Ga", 0.3333, 0.6667, 0.5025], ["Ga", 0.3333, 0.1667, 0.5025], ["Ga", 0.5, 0.5, 0.5025], ["Ga", 0.6667, 0.8333, 0.5025], ["Ga", 0.5, 0.0, 0.5025], ["Ga", 0.6667, 0.3333, 0.5025], ["Ga", 0.8333, 0.6667, 0.5025], ["Ga", 0.8333, 0.1667, 0.5025], ["N", 0.1667, 0.6667, 0.4885], ["N", 0.3333, 1.0, 0.4885], ["N", 0.1667, 0.1667, 0.4885], ["N", 0.3333, 0.5, 0.4885], ["N", 0.5, 0.8333, 0.4885], ["N", 0.5, 0.3333, 0.4885], ["N", 0.6667, 0.6667, 0.4885], ["N", 0.8333, 1.0, 0.4885], ["N", 0.6667, 0.1667, 0.4885], ["N", 0.8333, 0.5, 0.4885], ["N", 0.0, 0.8333, 0.4885], ["N", 1.0, 0.3333, 0.4885], ["Ga", 0.1667, 0.6667, 0.4454], ["Ga", 0.3333, 1.0, 0.4454], ["Ga", 0.1667, 0.1667, 0.4454], ["Ga", 0.3333, 0.5, 0.4454], ["Ga", 0.5, 0.8333, 0.4454], ["Ga", 0.5, 0.3333, 0.4454], ["Ga", 0.6667, 0.6667, 0.4454], ["Ga", 0.8333, 1.0, 0.4454], ["Ga", 0.6667, 0.1667, 0.4454], ["Ga", 0.8333, 0.5, 0.4454], ["Ga", 0.0, 0.8333, 0.4454], ["Ga", 1.0, 0.3333, 0.4454], ["N", 0.0, 0.5, 0.4314], ["N", 0.1667, 0.8333, 0.4314], ["N", 0.0, 0.0, 0.4314], ["N", 0.1667, 0.3333, 0.4314], ["N", 0.3333, 0.6667, 0.4314], ["N", 0.3333, 0.1667, 0.4314], ["N", 0.5, 0.5, 0.4314], ["N", 0.6667, 0.8333, 0.4314], ["N", 0.5, 0.0, 0.4314], ["N", 0.6667, 0.3333, 0.4314], ["N", 0.8333, 0.6667, 0.4314], ["N", 0.8333, 0.1667, 0.4314], ["Ga", 0.0, 0.5, 0.3884], ["Ga", 0.1667, 0.8333, 0.3884], ["Ga", 0.0, 0.0, 0.3884], ["Ga", 0.1667, 0.3333, 0.3884], ["Ga", 0.3333, 0.6667, 0.3884], ["Ga", 0.3333, 0.1667, 0.3884], ["Ga", 0.5, 0.5, 0.3884], ["Ga", 0.6667, 0.8333, 0.3884], ["Ga", 0.5, 0.0, 0.3884], ["Ga", 0.6667, 0.3333, 0.3884], ["Ga", 0.8333, 0.6667, 0.3884], ["Ga", 0.8333, 0.1667, 0.3884], ["N", 0.1667, 0.6667, 0.3743], ["N", 0.3333, 1.0, 0.3743], ["N", 0.1667, 0.1667, 0.3743], ["N", 0.3333, 0.5, 0.3743], ["N", 0.5, 0.8333, 0.3743], ["N", 0.5, 0.3333, 0.3743], ["N", 0.6667, 0.6667, 0.3743], ["N", 0.8333, 1.0, 0.3743], ["N", 0.6667, 0.1667, 0.3743], ["N", 0.8333, 0.5, 0.3743], ["N", 0.0, 0.8333, 0.3743], ["N", 1.0, 0.3333, 0.3743], ["H", 0.3333, 1.0, 0.3519], ["H", 0.1667, 0.1667, 0.3519], ["H", 0.3333, 0.5, 0.3519], ["H", 0.5, 0.8333, 0.3519], ["H", 0.6667, 0.6667, 0.3519], ["H", 0.6667, 0.1667, 0.3519], ["H", 0.8333, 0.5, 0.3519], ["H", 0.0, 0.8333, 0.3519], ["H", 1.0, 0.3333, 0.3519], ["Ga", 0.0028, 0.5002, 0.9977], ["Ga", 0.1542, 0.8233, 0.9988], ["Ga", 0.0055, 0.0005, 0.0025], ["Ga", 0.1655, 0.3294, 0.9968], ["Ga", 0.3363, 0.6705, 0.997], ["Ga", 0.333, 0.166, 0.999], ["Ga", 0.5014, 0.501, 0.0073], ["Ga", 0.6673, 0.8453, 0.0016], ["Ga", 0.4854, 0.9947, 0.9976], ["Ga", 0.674, 0.3361, 0.9973], ["Ga", 0.8306, 0.6684, 0.9997], ["Ga", 0.8286, 0.1602, 0.0093], ["N", 0.1688, 0.6628, 0.0135], ["N", 0.3232, 0.9954, 0.0137], ["N", 0.1711, 0.1714, 0.0146], ["N", 0.331, 0.499, 0.0126], ["N", 0.4967, 0.8364, 0.0142], ["N", 0.5057, 0.3345, 0.0135], ["N", 0.6641, 0.6734, 0.0147], ["N", 0.8387, 0.9999, 0.0173], ["N", 0.6594, 0.1618, 0.0133], ["N", 0.8358, 0.502, 0.0133], ["N", 0.995, 0.8297, 0.0156], ["N", 0.9997, 0.33, 0.0137], ["Ga", 0.1672, 0.6666, 0.056], ["Ga", 0.3311, 0.9986, 0.0563], ["Ga", 0.1678, 0.168, 0.0568], ["Ga", 0.3309, 0.5003, 0.0567], ["Ga", 0.4985, 0.8337, 0.0566], ["Ga", 0.5006, 0.3314, 0.0571], ["Ga", 0.6685, 0.6692, 0.0578], ["Ga", 0.8345, 0.9984, 0.0592], ["Ga", 0.6625, 0.1656, 0.0572], ["Ga", 0.8343, 0.5005, 0.056], ["Ga", 1.0, 0.8324, 0.0574], ["Ga", 0.0026, 0.3356, 0.0571], ["N", 0.0, 0.5, 0.0712], ["N", 0.1667, 0.8333, 0.0712], ["N", 0.0, 0.0, 0.0712], ["N", 0.1667, 0.3333, 0.0712], ["N", 0.3333, 0.6667, 0.0712], ["N", 0.3333, 0.1667, 0.0712], ["N", 0.5, 0.5, 0.0712], ["N", 0.6667, 0.8333, 0.0712], ["N", 0.5, 0.0, 0.0712], ["N", 0.6667, 0.3333, 0.0712], ["N", 0.8333, 0.6667, 0.0712], ["N", 0.8333, 0.1667, 0.0712], ["Ga", 0.0, 0.5, 0.1142], ["Ga", 0.1667, 0.8333, 0.1142], ["Ga", 0.0, 0.0, 0.1142], ["Ga", 0.1667, 0.3333, 0.1142], ["Ga", 0.3333, 0.6667, 0.1142], ["Ga", 0.3333, 0.1667, 0.1142], ["Ga", 0.5, 0.5, 0.1142], ["Ga", 0.6667, 0.8333, 0.1142], ["Ga", 0.5, 0.0, 0.1142], ["Ga", 0.6667, 0.3333, 0.1142], ["Ga", 0.8333, 0.6667, 0.1142], ["Ga", 0.8333, 0.1667, 0.1142], ["N", 0.1667, 0.6667, 0.1282], ["N", 0.3333, 1.0, 0.1282], ["N", 0.1667, 0.1667, 0.1282], ["N", 0.3333, 0.5, 0.1282], ["N", 0.5, 0.8333, 0.1282], ["N", 0.5, 0.3333, 0.1282], ["N", 0.6667, 0.6667, 0.1282], ["N", 0.8333, 1.0, 0.1282], ["N", 0.6667, 0.1667, 0.1282], ["N", 0.8333, 0.5, 0.1282], ["N", 0.0, 0.8333, 0.1282], ["N", 1.0, 0.3333, 0.1282], ["Ga", 0.1667, 0.6667, 0.1713], ["Ga", 0.3333, 1.0, 0.1713], ["Ga", 0.1667, 0.1667, 0.1713], ["Ga", 0.3333, 0.5, 0.1713], ["Ga", 0.5, 0.8333, 0.1713], ["Ga", 0.5, 0.3333, 0.1713], ["Ga", 0.6667, 0.6667, 0.1713], ["Ga", 0.8333, 1.0, 0.1713], ["Ga", 0.6667, 0.1667, 0.1713], ["Ga", 0.8333, 0.5, 0.1713], ["Ga", 0.0, 0.8333, 0.1713], ["Ga", 1.0, 0.3333, 0.1713], ["N", 0.0, 0.5, 0.1853], ["N", 0.1667, 0.8333, 0.1853], ["N", 0.0, 0.0, 0.1853], ["N", 0.1667, 0.3333, 0.1853], ["N", 0.3333, 0.6667, 0.1853], ["N", 0.3333, 0.1667, 0.1853], ["N", 0.5, 0.5, 0.1853], ["N", 0.6667, 0.8333, 0.1853], ["N", 0.5, 0.0, 0.1853], ["N", 0.6667, 0.3333, 0.1853], ["N", 0.8333, 0.6667, 0.1853], ["N", 0.8333, 0.1667, 0.1853], ["Ga", 0.0, 0.5, 0.2283], ["Ga", 0.1667, 0.8333, 0.2283], ["Ga", 0.0, 0.0, 0.2283], ["Ga", 0.1667, 0.3333, 0.2283], ["Ga", 0.3333, 0.6667, 0.2283], ["Ga", 0.3333, 0.1667, 0.2283], ["Ga", 0.5, 0.5, 0.2283], ["Ga", 0.6667, 0.8333, 0.2283], ["Ga", 0.5, 0.0, 0.2283], ["Ga", 0.6667, 0.3333, 0.2283], ["Ga", 0.8333, 0.6667, 0.2283], ["Ga", 0.8333, 0.1667, 0.2283], ["N", 0.1667, 0.6667, 0.2424], ["N", 0.3333, 1.0, 0.2424], ["N", 0.1667, 0.1667, 0.2424], ["N", 0.3333, 0.5, 0.2424], ["N", 0.5, 0.8333, 0.2424], ["N", 0.5, 0.3333, 0.2424], ["N", 0.6667, 0.6667, 0.2424], ["N", 0.8333, 1.0, 0.2424], ["N", 0.6667, 0.1667, 0.2424], ["N", 0.8333, 0.5, 0.2424], ["N", 0.0, 0.8333, 0.2424], ["N", 1.0, 0.3333, 0.2424], ["H", 0.3333, 1.0, 0.2648], ["H", 0.1667, 0.1667, 0.2648], ["H", 0.3333, 0.5, 0.2648], ["H", 0.5, 0.8333, 0.2648], ["H", 0.6667, 0.6667, 0.2648], ["H", 0.6667, 0.1667, 0.2648], ["H", 0.8333, 0.5, 0.2648], ["H", 0.0, 0.8333, 0.2648], ["H", 1.0, 0.3333, 0.2648], ["Tm", 0.2123, 0.3165, 0.7431], ["O", 0.2835, 0.5318, 0.8794], ["O", 0.6701, 0.449, 0.8327], ["Tm", 0.917, 0.5646, 0.6783], ["O", 0.2013, 0.1472, 0.7667], ["O", 0.6938, 0.3778, 0.6603], ["O", 0.3386, 0.1191, 0.6558], ["O", 0.0956, 0.7661, 0.9615], ["O", 0.029, 0.477, 0.6561], ["O", 0.2612, 0.9644, 0.8328], ["Tm", 0.0859, 0.5195, 0.8679], ["Tm", 0.207, 0.154, 0.6824], ["O", 0.0499, 0.6615, 0.7148], ["O", 0.0366, 0.1663, 0.7119], ["Tm", 0.888, 0.2946, 0.8036], ["O", 0.0432, 0.3117, 0.8368], ["La", 0.8883, 0.712, 0.743], ["La", 0.2535, 0.8609, 0.6873], ["O", 0.0182, 0.0055, 0.6573], ["O", 0.6909, 0.4934, 0.7327], ["O", 0.1913, 0.4704, 0.7145], ["O", 0.5027, 0.6376, 0.7049], ["La", 0.456, 0.7699, 0.8619], ["O", 0.3961, 0.8518, 0.9002], ["Tm", 0.855, 0.9075, 0.6879], ["Tm", 0.6625, 0.1844, 0.6813], ["O", 0.4972, 0.1841, 0.8665], ["O", 0.8891, 0.4642, 0.7752], ["O", 0.3983, 0.9944, 0.7773], ["Tm", 0.167, 0.1477, 0.9328], ["O", 0.8605, 0.3585, 0.7088], ["O", 0.8913, 0.7601, 0.8389], ["Tm", 0.4892, 0.1452, 0.8176], ["O", 0.992, 0.4622, 0.9589], ["O", 0.6969, 0.1759, 0.8292], ["Tm", 0.0612, 0.5116, 0.7444], ["O", 0.8843, 0.0181, 0.7967], ["O", 0.0766, 0.051, 0.8556], ["Tm", 0.8862, 0.0868, 0.75], ["O", 0.9133, 0.3651, 0.895], ["La", 0.8268, 0.8576, 0.9336], ["O", 0.5392, 0.2763, 0.778], ["Tm", 0.2449, 0.8001, 0.7985], ["O", 0.3546, 0.2919, 0.8243], ["Tm", 0.558, 0.9883, 0.7492], ["Tm", 0.5429, 0.4587, 0.7956], ["La", 0.2645, 0.4579, 0.8167], ["O", 0.3461, 0.1848, 0.9596], ["O", 0.407, 0.8246, 0.7197], ["Tm", 0.0605, 0.8495, 0.8705], ["O", 0.6935, 0.3263, 0.9579], ["O", 0.2091, 0.0015, 0.9046], ["La", 0.5165, 0.2072, 0.9239], ["O", 0.6708, 0.1029, 0.9144], ["O", 0.6869, 0.44, 0.8985], ["Tm", 0.8736, 0.5965, 0.8114], ["O", 0.4755, 0.4819, 0.655], ["O", 0.2125, 0.0054, 0.7129], ["O", 0.5097, 0.9937, 0.6591], ["O", 0.3519, 0.6987, 0.6561], ["O", 0.8091, 0.6858, 0.6879], ["Tm", 0.5436, 0.8915, 0.9331], ["La", 0.677, 0.6172, 0.8689], ["Tm", 0.2375, 0.8461, 0.9267], ["O", 0.6982, 0.8793, 0.85], ["Tm", 0.7135, 0.3274, 0.7476], ["O", 0.2421, 0.6648, 0.8333], ["O", 0.042, 0.3156, 0.7678], ["O", 0.709, 0.0052, 0.7106], ["O", 0.9176, 0.4641, 0.8376], ["O", 0.8793, 0.7495, 0.8985], ["La", 0.0886, 0.0047, 0.8044], ["O", 0.5154, 0.613, 0.8273], ["La", 0.8933, 0.0933, 0.8615], ["O", 0.5654, 0.8238, 0.7735], ["La", 0.8858, 0.5608, 0.9299], ["O", 0.7855, 0.6603, 0.9611], ["O", 0.3393, 0.3021, 0.9044], ["Tm", 0.4152, 0.6594, 0.747], ["O", 0.1668, 0.3247, 0.9563], ["Tm", 0.5439, 0.8414, 0.6832], ["O", 0.0744, 0.7501, 0.6527], ["O", 0.0926, 0.6895, 0.8944], ["La", 0.8849, 0.2379, 0.9365], ["Tm", 0.9947, 0.3009, 0.6838], ["O", 0.3739, 0.6876, 0.9576], ["O", 0.7349, 0.6507, 0.7858], ["Tm", 0.5915, 0.5044, 0.6944], ["Tm", 0.3668, 0.1404, 0.7445], ["O", 0.2363, 0.6352, 0.7708], ["O", 0.8245, 0.1673, 0.657], ["O", 0.6937, 0.8348, 0.6556], ["O", 0.17, 0.3155, 0.6569], ["Tm", 0.7025, 0.8121, 0.8053], ["O", 0.0152, 0.0024, 0.9631], ["O", 0.5748, 0.7225, 0.908], ["O", 0.7477, 0.1605, 0.7663], ["O", 0.5493, 0.1532, 0.7215], ["Tm", 0.3035, 0.1808, 0.8654], ["Tm", 0.7288, 0.3198, 0.8654], ["O", 0.4381, 0.9789, 0.9578], ["O", 0.0509, 0.7758, 0.7866], ["O", 0.7029, 0.931, 0.9653], ["O", 0.3801, 0.4734, 0.7702], ["Tm", 0.3212, 0.5154, 0.6761], ["La", 0.3565, 0.5131, 0.9236], ["O", 0.9607, 0.0989, 0.911], ["O", 0.8687, 0.8962, 0.735], ["O", 0.367, 0.3127, 0.7126]]}, "definitions": "The barrier for holes is the channel's valence edge less the insulator's, and that for electrons is the insulator's conduction edge less the channel's. By our own rule, the glass's valence edge passes over one filled level for every 20 anions, which in oxides usually puts it 0.2 to 0.7 eV under the highest, and with nitrogen can put it further. Its conduction edge passes over up to as many empty levels that are spread over fewer than ten atoms.", "run_times": ["r²SCAN and HSE06 on the channel's crystal in our DFT code (4 atoms): 11 s on 16 vCPUs (Intel Xeon).", "melt, quench and vibrations of the glass with PET-MAD, 6 runs (100 atoms): 1,461 to 2,116 s each on 4 vCPUs (AMD EPYC).", "r²SCAN relaxation of the glass in our DFT code, 6 runs (100 atoms): 151 to 669 s each on 16 vCPUs (AMD EPYC, Intel Xeon).", "levels of the glass in our DFT code, once with HSE06 and twice with dielectric-dependent PBE0, 6 runs (100 atoms): 406 to 1,435 s each on 16 vCPUs (Intel Xeon).", "melt and quench of the insulator on the channel with PET-MAD, 10 runs (277 atoms): 900 to 4,886 s each on 16 vCPUs (AMD EPYC).", "r²SCAN relaxation of the stack in our DFT code, 10 runs (367 atoms): 491 to 1,973 s each on 16 vCPUs (AMD EPYC, Intel Xeon)."]}